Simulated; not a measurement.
{"formula": "MgCo2Sn4", "space_group": "R-3m", "property": "Mössbauer parameters", "of": {"nucleus": "119Sn"}, "method": {"name": "r²SCAN", "program": "dft", "known_error": "In our tests its isomer shifts missed 27 measured ones by 0.12 mm/s on average, and its splittings were typically a quarter off, and too large for tin(II)."}, "notes": ["The parameters are for atoms at rest. Velocities are for the γ ray of 23.87 keV. The splitting has the sign of eQVzz, for the excited level's tabulated quadrupole moment Q of −132 mb (Stone, IAEA, INDC(NDS)-0833, 2021). A site's number counts its element's sites in the structure's order.", "The isomer shift is against CaSnO₃ or SnO₂, from the density at the nucleus by a straight line that is fitted to the measured shifts of 27 sites. How well it ranks similar crystals hasn't been tested.", "Spin–orbit coupling is left out, which can move the gradients at and beside Sn. In our tests it moved some heavy elements' by next to nothing, and Bi's in Bi₂Se₃ by over half.", "The remaining notes are on the crystal's structure and ground state.", "r²SCAN puts the magnetic metals Cr, Fe and Co too low in energy beside many of their compounds, so one that has been made can seem unstable, most of all where that element is among its competing phases. r²SCAN puts grey tin, the reference for Sn, about 0.1 eV per atom too far below white tin, the metal (against the real difference in Mehl et al., arXiv:2010.07168). So a metal's formation energy can be about 0.1 eV too high for each Sn atom, as our fit to measured intermetallics also finds, with a wide scatter. That changes its energy above the hull only where elemental Sn is a competing phase."], "values": {"sites": {"Sn1": {"isomer_shift_mm_per_s": 1.69, "quadrupole_splitting_mm_per_s": -0.29, "Vzz_1e21_V_per_m2": 3.55, "asymmetry": 0, "Vzz_axis": "along c (towards a neighbouring Co)"}, "Sn2": {"isomer_shift_mm_per_s": 1.89, "quadrupole_splitting_mm_per_s": -1.12, "Vzz_1e21_V_per_m2": 13.6, "asymmetry": 0, "Vzz_axis": "along c"}}, "mean_isomer_shift_mm_per_s": 1.79}, "structure": {"cell": {"a": 4.248, "c": 27.127}, "sites": [["Mg", "3a", 0, 0, 0], ["Co", "6c", 0, 0, 0.1002], ["Sn", "6c", 0, 0, 0.1996], ["Sn", "6c", 0, 0, 0.3988]], "relaxed_in": "r²SCAN", "starting_structure": "a calculated one from the Alexandria database"}, "ground_state": {"method": "r²SCAN", "program": "dft", "energy_above_hull_meV_per_atom": 72, "magnetic_order": "none"}, "notes_on_the_results": {"notes": ["By Löwdin's projections, Sn1's valence shell holds 1.37 s and 2.66 p electrons, of which the p orbital along the axis of Vzz holds 0.87 electrons, and the two across it 0.90 each on average; Sn2's valence shell holds 1.55 s and 3.08 p electrons, of which the p orbital along the axis of Vzz holds 0.98 electrons, and the two across it 1.05 each on average. These counts move charge from anions to cations, so they compare only between sites with like neighbours, and to about 0.03 electron. In our tests an imbalance of under 0.2 electron followed the gradient poorly. In a few test crystals an s electron was worth about +3.6 mm/s of shift, and a p electron −0.4."]}, "run_times": {"this_property": ["r²SCAN single point with electric field gradients (7 atoms, 3,267 k-points): 13 s on 16 vCPUs (AMD EPYC).", "r²SCAN single point with electric field gradients (7 atoms, 1,350 k-points): 21 s on 4 vCPUs (AMD EPYC).", "r²SCAN single point (7 atoms, 722 k-points): 20 s on 4 vCPUs (AMD EPYC).", "Together these used 6.2 vCPU-minutes."]}}